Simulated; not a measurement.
{"series": "on several surfaces: first Ga(NMe₂)₃ monomer binds at X–H and loses NMe₂ as HNMe₂; and in this step H₂O replaces the grafted group's NMe₂ with OH, releasing HNMe₂", "what_changes": "the surface", "about": "These values are gathered from the members' own records, and the series may have further members that aren't given here. A pair of members is compared in the methods that have both. The methods disagree on it if two put it in opposite orders, each by more than any stated margin, and it's otherwise too close to tell if one is within that margin. Signs are counted likewise. A percentage is null where the mean size is within the margin. Agreement between methods doesn't show that they're right.", "quantities": [{"quantity": "the barrier from the lowest earlier minimum on the surface to the saddle, in eV", "methods_and_checks": ["Plane-wave PAW DFT on slabs in the DFT code, with no zero-point terms. A learned potential proposed the structures, r²SCAN+rVV10 converged them, and any other method is a single point on those. This sort of step missed our check against measurements. Against 4 measured apparent activation energies, of silanes with silica's OH and of water with Al–CH₃, with zero-point terms added, r²SCAN+rVV10 was off by 0.27 eV on average (31% of their mean size), and too low in 2. On the same structures the error was 0.26 eV (30%) in HSE06-D3(BJ), 0.28 eV (33%) in rev-vdW-DF2, 0.48 eV (56%) in RPBE. Of 5 differences over 0.3 eV between those cases, r²SCAN+rVV10 had the right sign in 3, and was off by 0.45 eV (55%) on average. One reference was measured in supercritical CO₂, and one is our slope through two measured rates. No barrier of a metal precursor, or on a nitride, was checked. As a rough test of energies, one molecule's ligand exchanges in r²SCAN+rVV10 released this share of a whole cycle's measured heat, which includes the film's condensation: 72% for Al₂O₃. RPBE has no dispersion term, so can put a state that dispersion binds, as it does a large adsorbed molecule, far too high. The methods' agreement is therefore also counted without it."], "members": [{"member": "amorphous InGaZnO₄ with 6.9 OH per nm²", "note": "Its own record lists a doubt. It lies at whichever site of one amorphous patch its own search chose, so a difference from another member can be that of their sites.", "r²SCAN+rVV10": 0.68, "HSE06-D3(BJ)": 0.77, "rev-vdW-DF2": 0.68, "RPBE": 0.56, "ωB97M-V": 0.79}, {"member": "hydroxylated bixbyite In₂O₃(111), with 3.4 bridging OH per nm²", "note": "Its own record lists a doubt. It counts from the gas bound at another site.", "r²SCAN+rVV10": 1.55, "HSE06-D3(BJ)": 1.57, "rev-vdW-DF2": 1.47, "RPBE": 1.42}, {"member": "hydroxylated rutile SnO₂(110), with 4.7 terminal OH and 4.7 bridging OH per nm²", "note": "Its own record lists a doubt. It counts from a metastable form of the surface, which other members may not. Its largest rise ends at a product far above its lowest.", "HSE06-D3(BJ)": 0.46, "rev-vdW-DF2": 0.37, "RPBE": 0.52}, {"member": "hydroxylated wurtzite ZnO(0001), with 5.6 bridging OH per nm²", "note": "Its own record lists a doubt. It counts from the gas bound at another site.", "r²SCAN+rVV10": 1.23, "HSE06-D3(BJ)": 1.32, "rev-vdW-DF2": 1.16, "RPBE": 1.09}, {"member": "hydroxylated β-Ga₂O₃(010), with 5.8 terminal OH and 5.8 bridging OH per nm²", "note": "Only a later part of the step has a saddle."}]}, {"quantity": "the largest rise on the whole way from the reactants to the products, any desorption included, in eV", "methods_and_checks": ["Plane-wave PAW DFT on slabs in the DFT code, with no zero-point terms. A learned potential proposed the structures, r²SCAN+rVV10 converged them, and any other method is a single point on those. This sort of step missed our check against measurements. Against 4 measured apparent activation energies, of silanes with silica's OH and of water with Al–CH₃, with zero-point terms added, r²SCAN+rVV10 was off by 0.27 eV on average (31% of their mean size), and too low in 2. On the same structures the error was 0.26 eV (30%) in HSE06-D3(BJ), 0.28 eV (33%) in rev-vdW-DF2, 0.48 eV (56%) in RPBE. Of 5 differences over 0.3 eV between those cases, r²SCAN+rVV10 had the right sign in 3, and was off by 0.45 eV (55%) on average. One reference was measured in supercritical CO₂, and one is our slope through two measured rates. No barrier of a metal precursor, or on a nitride, was checked. As a rough test of energies, one molecule's ligand exchanges in r²SCAN+rVV10 released this share of a whole cycle's measured heat, which includes the film's condensation: 72% for Al₂O₃. RPBE has no dispersion term, so can put a state that dispersion binds, as it does a large adsorbed molecule, far too high. The methods' agreement is therefore also counted without it."], "members": [{"member": "amorphous InGaZnO₄ with 6.9 OH per nm²", "note": "Its own record lists a doubt. It lies at whichever site of one amorphous patch its own search chose, so a difference from another member can be that of their sites.", "r²SCAN+rVV10": 0.68, "HSE06-D3(BJ)": 0.77, "rev-vdW-DF2": 0.68, "RPBE": 0.56, "ωB97M-V": 0.79}, {"member": "hydroxylated bixbyite In₂O₃(111), with 3.4 bridging OH per nm²", "note": "Its own record lists a doubt. It counts from the gas bound at another site.", "r²SCAN+rVV10": 1.55, "HSE06-D3(BJ)": 1.57, "rev-vdW-DF2": 1.47, "RPBE": 1.42}, {"member": "hydroxylated rutile SnO₂(110), with 4.7 terminal OH and 4.7 bridging OH per nm²", "note": "Its own record lists a doubt. It counts from a metastable form of the surface, which other members may not. Its largest rise ends at a product far above its lowest.", "r²SCAN+rVV10": 2.0, "HSE06-D3(BJ)": 1.95, "rev-vdW-DF2": 1.81, "RPBE": 0.9}, {"member": "hydroxylated wurtzite ZnO(0001), with 5.6 bridging OH per nm²", "note": "Its own record lists a doubt. It counts from the gas bound at another site.", "r²SCAN+rVV10": 1.23, "HSE06-D3(BJ)": 1.32, "rev-vdW-DF2": 1.16, "RPBE": 1.09}, {"member": "hydroxylated β-Ga₂O₃(010), with 5.8 terminal OH and 5.8 bridging OH per nm²", "note": "Only a later part of the step has a saddle."}], "agreement": {"margin": 0.03, "all methods but RPBE": {"on_each_member's_sign": {"agree": 4, "disagree": 0}, "on_each_pair's_order": {"agree": 6, "disagree": 0}}, "all methods": {"on_each_member's_sign": {"agree": 4, "disagree": 0}, "on_each_pair's_order": {"agree": 4, "disagree": 2}}, "HSE06-D3(BJ) against r²SCAN+rVV10": {"on_each_member's_sign": {"agree": 4, "disagree": 0}, "on_each_pair's_order": {"agree": 6, "disagree": 0}, "mean_difference": 0.0375, "mean_absolute_difference_as_percent_of_the_mean_size": 4.6, "mean_absolute_difference_in_changes_between_members_as_percent_of_their_mean_size": 11.4}, "rev-vdW-DF2 against r²SCAN+rVV10": {"on_each_member's_sign": {"agree": 4, "disagree": 0}, "on_each_pair's_order": {"agree": 6, "disagree": 0}, "mean_difference": -0.085, "mean_absolute_difference_as_percent_of_the_mean_size": 6.2, "mean_absolute_difference_in_changes_between_members_as_percent_of_their_mean_size": 13.6}, "RPBE against r²SCAN+rVV10": {"on_each_member's_sign": {"agree": 4, "disagree": 0}, "on_each_pair's_order": {"agree": 4, "disagree": 2}, "mean_difference": -0.373, "mean_absolute_difference_as_percent_of_the_mean_size": 27.3, "mean_absolute_difference_in_changes_between_members_as_percent_of_their_mean_size": 68.9}}}, {"quantity": "the saddle's energy from the gas, in eV", "methods_and_checks": ["Plane-wave PAW DFT on slabs in the DFT code, with no zero-point terms. A learned potential proposed the structures, r²SCAN+rVV10 converged them, and any other method is a single point on those. This sort of step missed our check against measurements. Against 4 measured apparent activation energies, of silanes with silica's OH and of water with Al–CH₃, with zero-point terms added, r²SCAN+rVV10 was off by 0.27 eV on average (31% of their mean size), and too low in 2. On the same structures the error was 0.26 eV (30%) in HSE06-D3(BJ), 0.28 eV (33%) in rev-vdW-DF2, 0.48 eV (56%) in RPBE. Of 5 differences over 0.3 eV between those cases, r²SCAN+rVV10 had the right sign in 3, and was off by 0.45 eV (55%) on average. One reference was measured in supercritical CO₂, and one is our slope through two measured rates. No barrier of a metal precursor, or on a nitride, was checked. As a rough test of energies, one molecule's ligand exchanges in r²SCAN+rVV10 released this share of a whole cycle's measured heat, which includes the film's condensation: 72% for Al₂O₃. RPBE has no dispersion term, so can put a state that dispersion binds, as it does a large adsorbed molecule, far too high. The methods' agreement is therefore also counted without it."], "members": [{"member": "amorphous InGaZnO₄ with 6.9 OH per nm²", "note": "Its own record lists a doubt. It lies at whichever site of one amorphous patch its own search chose, so a difference from another member can be that of their sites.", "r²SCAN+rVV10": 0.0, "HSE06-D3(BJ)": 0.16, "rev-vdW-DF2": 0.09, "RPBE": 0.35, "ωB97M-V": 0.16}, {"member": "hydroxylated bixbyite In₂O₃(111), with 3.4 bridging OH per nm²", "note": "Its own record lists a doubt.", "r²SCAN+rVV10": 0.27, "HSE06-D3(BJ)": 0.4, "RPBE": 0.83}, {"member": "hydroxylated rutile SnO₂(110), with 4.7 terminal OH and 4.7 bridging OH per nm²", "note": "Its value was withheld."}, {"member": "hydroxylated wurtzite ZnO(0001), with 5.6 bridging OH per nm²", "note": "Its own record lists a doubt.", "r²SCAN+rVV10": -0.12, "HSE06-D3(BJ)": 0.03, "rev-vdW-DF2": -0.05, "RPBE": 0.42}, {"member": "hydroxylated β-Ga₂O₃(010), with 5.8 terminal OH and 5.8 bridging OH per nm²", "note": "Only a later part of the step has a saddle."}]}, {"quantity": "the adsorption energy, in eV", "methods_and_checks": ["Plane-wave PAW DFT on slabs in the DFT code, with no zero-point terms. A learned potential proposed the structures, r²SCAN+rVV10 converged them, and any other method is a single point on those. This sort of step missed our check against measurements. Against 4 measured apparent activation energies, of silanes with silica's OH and of water with Al–CH₃, with zero-point terms added, r²SCAN+rVV10 was off by 0.27 eV on average (31% of their mean size), and too low in 2. On the same structures the error was 0.26 eV (30%) in HSE06-D3(BJ), 0.28 eV (33%) in rev-vdW-DF2, 0.48 eV (56%) in RPBE. Of 5 differences over 0.3 eV between those cases, r²SCAN+rVV10 had the right sign in 3, and was off by 0.45 eV (55%) on average. One reference was measured in supercritical CO₂, and one is our slope through two measured rates. No barrier of a metal precursor, or on a nitride, was checked. As a rough test of energies, one molecule's ligand exchanges in r²SCAN+rVV10 released this share of a whole cycle's measured heat, which includes the film's condensation: 72% for Al₂O₃. RPBE has no dispersion term, so can put a state that dispersion binds, as it does a large adsorbed molecule, far too high. The methods' agreement is therefore also counted without it."], "members": [{"member": "amorphous InGaZnO₄ with 6.9 OH per nm²", "note": "Its own record lists a doubt. It lies at whichever site of one amorphous patch its own search chose, so a difference from another member can be that of their sites.", "r²SCAN+rVV10": -0.68, "HSE06-D3(BJ)": -0.62, "rev-vdW-DF2": -0.58, "RPBE": -0.22, "ωB97M-V": -0.63}, {"member": "hydroxylated bixbyite In₂O₃(111), with 3.4 bridging OH per nm²", "note": "Its own record lists a doubt.", "r²SCAN+rVV10": -1.28, "HSE06-D3(BJ)": -1.17, "rev-vdW-DF2": -1.08, "RPBE": -0.59}, {"member": "hydroxylated rutile SnO₂(110), with 4.7 terminal OH and 4.7 bridging OH per nm²", "note": "Its value was withheld."}, {"member": "hydroxylated wurtzite ZnO(0001), with 5.6 bridging OH per nm²", "note": "Its own record lists a doubt. In its adsorbed state a bond of the surface's own has already changed.", "r²SCAN+rVV10": -1.35, "HSE06-D3(BJ)": -1.29, "rev-vdW-DF2": -1.2, "RPBE": -0.67}, {"member": "hydroxylated β-Ga₂O₃(010), with 5.8 terminal OH and 5.8 bridging OH per nm²", "note": "Its own record lists a doubt. Its path starts with one bond already parted, for which no saddle was located. Its largest rise ends at a product far above its lowest.", "r²SCAN+rVV10": -1.0, "HSE06-D3(BJ)": -0.84, "rev-vdW-DF2": -0.8, "RPBE": -0.18, "ωB97M-V": -0.89}], "agreement": {"margin": 0.03, "all methods but RPBE": {"on_each_member's_sign": {"agree": 4, "disagree": 0}, "on_each_pair's_order": {"agree": 6, "disagree": 0}}, "all methods": {"on_each_member's_sign": {"agree": 4, "disagree": 0}, "on_each_pair's_order": {"agree": 5, "disagree": 1}}, "HSE06-D3(BJ) against r²SCAN+rVV10": {"on_each_member's_sign": {"agree": 4, "disagree": 0}, "on_each_pair's_order": {"agree": 6, "disagree": 0}, "mean_difference": 0.0975, "mean_absolute_difference_as_percent_of_the_mean_size": 9.0, "mean_absolute_difference_in_changes_between_members_as_percent_of_their_mean_size": 15.3}, "rev-vdW-DF2 against r²SCAN+rVV10": {"on_each_member's_sign": {"agree": 4, "disagree": 0}, "on_each_pair's_order": {"agree": 6, "disagree": 0}, "mean_difference": 0.163, "mean_absolute_difference_as_percent_of_the_mean_size": 15.1, "mean_absolute_difference_in_changes_between_members_as_percent_of_their_mean_size": 15.3}, "ωB97M-V against r²SCAN+rVV10": {"on_each_member's_sign": {"agree": 2, "disagree": 0}, "on_each_pair's_order": {"agree": 1, "disagree": 0}, "mean_difference": 0.08, "mean_absolute_difference_as_percent_of_the_mean_size": 9.5, "mean_absolute_difference_in_changes_between_members_as_percent_of_their_mean_size": 18.7}, "RPBE against r²SCAN+rVV10": {"on_each_member's_sign": {"agree": 4, "disagree": 0}, "on_each_pair's_order": {"agree": 5, "disagree": 1}, "mean_difference": 0.663, "mean_absolute_difference_as_percent_of_the_mean_size": 61.5, "mean_absolute_difference_in_changes_between_members_as_percent_of_their_mean_size": 47.6}}}, {"quantity": "the reaction energy, in eV", "methods_and_checks": ["Plane-wave PAW DFT on slabs in the DFT code, with no zero-point terms. A learned potential proposed the structures, r²SCAN+rVV10 converged them, and any other method is a single point on those. This sort of step missed our check against measurements. Against 4 measured apparent activation energies, of silanes with silica's OH and of water with Al–CH₃, with zero-point terms added, r²SCAN+rVV10 was off by 0.27 eV on average (31% of their mean size), and too low in 2. On the same structures the error was 0.26 eV (30%) in HSE06-D3(BJ), 0.28 eV (33%) in rev-vdW-DF2, 0.48 eV (56%) in RPBE. Of 5 differences over 0.3 eV between those cases, r²SCAN+rVV10 had the right sign in 3, and was off by 0.45 eV (55%) on average. One reference was measured in supercritical CO₂, and one is our slope through two measured rates. No barrier of a metal precursor, or on a nitride, was checked. As a rough test of energies, one molecule's ligand exchanges in r²SCAN+rVV10 released this share of a whole cycle's measured heat, which includes the film's condensation: 72% for Al₂O₃. RPBE has no dispersion term, so can put a state that dispersion binds, as it does a large adsorbed molecule, far too high. The methods' agreement is therefore also counted without it."], "members": [{"member": "amorphous InGaZnO₄ with 6.9 OH per nm²", "note": "Its own record lists a doubt. It lies at whichever site of one amorphous patch its own search chose, so a difference from another member can be that of their sites.", "r²SCAN+rVV10": -0.39, "HSE06-D3(BJ)": -0.34, "rev-vdW-DF2": -0.36, "RPBE": -0.82, "ωB97M-V": -0.36}, {"member": "hydroxylated bixbyite In₂O₃(111), with 3.4 bridging OH per nm²", "note": "Its own record lists a doubt.", "r²SCAN+rVV10": -0.2, "HSE06-D3(BJ)": -0.13, "rev-vdW-DF2": -0.13, "RPBE": -0.46}, {"member": "hydroxylated rutile SnO₂(110), with 4.7 terminal OH and 4.7 bridging OH per nm²", "note": "Its value was withheld."}, {"member": "hydroxylated wurtzite ZnO(0001), with 5.6 bridging OH per nm²", "note": "Its own record lists a doubt.", "r²SCAN+rVV10": -0.42, "HSE06-D3(BJ)": -0.37, "RPBE": -0.58}, {"member": "hydroxylated β-Ga₂O₃(010), with 5.8 terminal OH and 5.8 bridging OH per nm²", "note": "Its own record lists a doubt. Its largest rise ends at a product far above its lowest.", "r²SCAN+rVV10": -0.58, "HSE06-D3(BJ)": -0.57, "rev-vdW-DF2": -0.52, "RPBE": -1.28, "ωB97M-V": -0.59}]}]}